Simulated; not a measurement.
{"formula": "Rb9Au3O2", "space_group": "P-3m1", "property": "electric field gradients and quadrupole couplings", "method": {"name": "r²SCAN", "program": "dft", "known_error": "These runs use's own PAW data, which differ from the ground state's."}, "notes": ["The gradients are for atoms at rest. Vzz is the tensor's principal value of largest size. A coupling is the size of eQVzz/h, for the isotope's tabulated quadrupole moment Q (Stone, IAEA, INDC(NDS)-0833, 2021). A site's number counts its element's sites in the structure's order.", "Spin–orbit coupling is left out, which can move the gradients at and beside Au. In our tests it moved some heavy elements' by next to nothing, and Bi's in Bi₂Se₃ by over half."], "caution": "Some of these results are doubtful; see the notes after them.", "values": {"sites": {"Rb1": {"Vzz_1e21_V_per_m2": -16.5, "asymmetry": 0.01, "isotope": "87Rb", "quadrupole_coupling_size_MHz": 53.2, "highest_NQR_line_MHz": 26.6}, "Rb2": {"Vzz_1e21_V_per_m2": -7.27, "asymmetry": 0.03, "isotope": "87Rb", "quadrupole_coupling_size_MHz": 23.5, "highest_NQR_line_MHz": 11.7}, "Au1": {"Vzz_1e21_V_per_m2": -6.23, "asymmetry": 0.0, "Vzz_axis": "along c", "isotope": "197Au", "quadrupole_coupling_size_MHz": 82.3, "highest_NQR_line_MHz": 41.2}, "Au2": {"Vzz_1e21_V_per_m2": 3.24, "asymmetry": 0.0, "Vzz_axis": "along c", "isotope": "197Au", "quadrupole_coupling_size_MHz": 42.8, "highest_NQR_line_MHz": 21.4}, "O": {"Vzz_1e21_V_per_m2": 0.2, "asymmetry": 0.0, "isotope": "17O", "quadrupole_coupling_size_MHz": 0.123, "highest_NQR_line_MHz": 0.037}}}, "structure": {"cell": {"a": 7.874, "c": 9.664}, "sites": [["Rb", "3e", 0.5, 0, 0], ["Rb", "6i", 0.1758, 0.8242, 0.3201], ["Au", "1a", 0, 0, 0], ["Au", "2d", "1/3", "2/3", 0.6521], ["O", "2d", "1/3", "2/3", 0.168]], "relaxed_in": "r²SCAN", "starting_structure": "a calculated one from the Alexandria database"}, "ground_state": {"method": "r²SCAN", "program": "dft", "energy_above_hull_meV_per_atom": 25, "magnetic_order": "none"}, "notes_on_the_results": {"notes": ["At Au1, a coarser mesh of k-points changes the gradient by 11%.", "At Au2, a coarser mesh of k-points changes the gradient by 9%.", "By Löwdin's projections in the DFT code, Au1's d orbitals hold 9.95 electrons, and dxy + dx²−y² − (dxz + dyz)/2 − dz² is 0.00, with z along the axis of Vzz; Au2's d orbitals hold 9.95 electrons, and dxy + dx²−y² − (dxz + dyz)/2 − dz² is 0.00, with z along the axis of Vzz. These counts move charge from anions to cations, so they compare only between sites with like neighbours, and to about 0.03 electron. A positive imbalance makes Vzz more positive, but uneven p orbitals, which aren't counted, often outweigh it.", "The gradient at Au1 and Au2 is less sure than the known error says. Those of linear gold(I) were 11 to 38% too small, and those of square-planar gold(III) up to 1.9 mm/s off, most of all where the measured one is near zero.", "At Rb1, Rb2 and O, a coarser mesh of k-points may change the gradient by up to a quarter, or by 0.04 × 10²¹ V/m² where it is small."]}, "run_times": {"this_property": ["r²SCAN single point with electric field gradients (14 atoms, 448 k-points): 92 s on 4 vCPUs (Intel Xeon).", "r²SCAN single point with electric field gradients on a coarser k-mesh as a check (14 atoms, 240 k-points): 26 s on 4 vCPUs (Intel Xeon).", "r²SCAN single point (14 atoms, 240 k-points): 15 s on 16 vCPUs (Intel Xeon).", "Together these used 12 vCPU-minutes."]}}